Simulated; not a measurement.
{"formula": "Ti3Ni2RhGa3", "space_group": "P-62m", "property": "orbital make-up of the electronic states", "method": {"name": "r²SCAN, with Löwdin's projections of the states", "program": "our DFT code", "known_error": "In our tests on 61 crystals, our DFT code and VASP agreed within 0.05 eV on a centre and 1 point on a share nine times in ten, but another choice of orbitals often changes a share by 10 to 60% of itself, and typically moves a centre by 0.1 eV, or by 0.3 for an early metal's d and 0.7 for a metal's p."}, "notes": ["Our DFT code projects the states on free atoms' orbitals, made orthogonal by Löwdin's method, and our own script averages over energy, so counts and shares are approximate.", "A shell's centre is the mean energy of the middle 80% of its filled states, over all its element's atoms, and its marks are the means around their 10% and 90% points. Its count includes its share of the bonds, so a formally empty shell has one too.", "Energies are from the Fermi level, and states are counted down to −12 eV, or −17 for Ti 3d, Ga 4s and Ga 4p. A shell may have gaps between its marks, so its centre is a mean and needn't be a level. Weight in a distant band can pull a mark far out, and the centre too.", "Densities of states are of both spins, and are converged to about 5%, except beside narrow peaks and in dips. Those at the Fermi level are averaged over about 0.1 eV, so beside a steep edge they take in its tail.", "The rest of the states lies in shells that aren't named, such as most elements' outer s, or in no orbital, as between the atoms. Most metals' empty p shells aren't projected on, so their neighbours' counts and shares take in part of that weight."], "caution": "The crystal's structure or ground state is in some doubt; see the notes after the results.", "values": {"filled_shells": {"Ti 3d": {"electrons_per_atom": 2.9, "centre_eV": -1.99, "lower_mark_eV": -4.9, "upper_mark_eV": -0.3}, "Ni 3d": {"electrons_per_atom": 8.8, "centre_eV": -2.3, "lower_mark_eV": -3.3, "upper_mark_eV": -1.2}, "Rh 4d": {"electrons_per_atom": 8.3, "centre_eV": -3.2, "lower_mark_eV": -5.1, "upper_mark_eV": -1.5}, "Ga 4s": {"electrons_per_atom": 1.2, "centre_eV": -7.25, "lower_mark_eV": -9.2, "upper_mark_eV": -3.0}, "Ga 4p": {"electrons_per_atom": 2.5, "centre_eV": -3.24, "lower_mark_eV": -6.6, "upper_mark_eV": -0.7}}, "states_at_the_fermi_level_per_eV_per_atom": 0.45, "mean_states_per_eV_per_atom_in_ranges_from_the_fermi_level": {"−1.5 to 0 eV": 0.69, "−0.3 to 0 eV": 0.56, "0 to 0.3 eV": 0.39, "0 to 1.5 eV": 0.81}, "shares_at_the_fermi_level_percent": {"Ti 3d": 45, "Ni 3d": 24, "Ga 4p": 15, "Rh 4d": 9, "Ga 4s": 1, "the rest": 6}, "states_at_the_fermi_level_per_eV_per_atom_of_its_element": {"Ti 3d": 0.61, "Ni 3d": 0.48, "Rh 4d": 0.37, "Ga 4s": 0.014, "Ga 4p": 0.2}}, "structure": {"cell": {"a": 7.042, "c": 2.939}, "sites": [["Ti", "3f", 0.3776, 0, 0], ["Ni", "2d", "1/3", "2/3", 0.5], ["Rh", "1a", 0, 0, 0], ["Ga", "3g", 0.7015, 0, 0.5]], "relaxed_in": "r²SCAN", "starting_structure": "a calculated one from the Open Quantum Materials Database"}, "ground_state": {"method": "r²SCAN", "program": "our DFT code", "energy_above_hull_meV_per_atom": 26, "magnetic_order": "ferromagnetic"}, "notes_on_the_results": {"notes": ["Within 1.5 eV of the Fermi level the density of states, per eV and atom and averaged over about 0.1 eV, is highest (1.38) at +1.40 eV. Within 1.5 eV of the Fermi level it is lowest (0.38) at +0.10 eV.", "The remaining notes are on the crystal's structure and ground state.", "DFT often gives a metal weak moments that the real one lacks, so this one's may not be real."]}, "run_times": {"this_property": ["Our DFT code, r²SCAN single point with density of states (9 atoms, 432 k-points, 2,662-point k-mesh for the density of states, spin-polarised): 60 s on 16 vCPUs (AMD EPYC)."]}}